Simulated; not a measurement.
{"formula": "NbFeIrAl", "space_group": "F-43m", "property": "Bader charges", "method": {"name": "r²SCAN, with Bader's analysis of the density", "program": "our DFT code", "known_error": "In our tests on over 100 crystals, our DFT code's and VASP's mean charges of an element differed by 0.01 e in the median, and by about 0.3 e at most, in perchlorates, where our DFT code's match a calculation with all the electrons."}, "notes": ["A Bader charge is not an oxidation state: in a salt it's usually smaller, and in an alloy it also counts how the atoms share the space.", "Our own script averages the atoms' charges, and gives any maximum of the density on a bond between two like atoms of a non-metal or metalloid to those atoms.", "Electrons between the atoms, as in an electride, count as an atom's unless the density has a maximum there.", "The values leave out spin–orbit coupling.", "The remaining notes are on the crystal's structure and ground state.", "r²SCAN puts the magnetic metals Cr, Fe and Co too low in energy beside many of their compounds, so one that has been made can seem unstable, most of all where that element is among its competing phases.", "r²SCAN can give a metal moments that are too large, or that the real one lacks, and can choose the wrong order."], "caution": "The crystal's structure or ground state is in some doubt; see the notes after the results.", "values": {"mean_charges_e": {"Nb": 1.27, "Fe": -0.38, "Ir": -2.7, "Al": 1.81}, "mean_basin_volumes_Å3": {"Nb": 12.7, "Fe": 13.6, "Ir": 24.9, "Al": 6.3}}, "structure": {"cell": {"a": 6.127}, "sites": [["Nb", "4a", 0, 0, 0], ["Fe", "4c", 0.25, 0.25, 0.25], ["Ir", "4d", 0.75, 0.75, 0.75], ["Al", "4b", 0.5, 0.5, 0.5]], "relaxed_in": "r²SCAN", "starting_structure": "a calculated one from the Open Quantum Materials Database"}, "ground_state": {"method": "r²SCAN", "program": "our DFT code", "energy_above_hull_meV_per_atom": 18, "magnetic_order": "antiferromagnetic"}, "notes_on_the_results": {"notes": ["The remaining notes are on the crystal's structure and ground state.", "In its magnetic order, a distortion strains the crystal by up to 0.8%, which is averaged out in the structure that is given."]}, "run_times": {"this_property": ["Our DFT code, r²SCAN single point with Bader charges (8 atoms, 768 k-points, spin-polarised): 56 s on 4 vCPUs (AMD EPYC)."]}}